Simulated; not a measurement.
{"series": "F going under Ru(10-15)", "what_changes": "the coverage", "about": "These values are gathered from the members' own records, and the series may have further members that aren't given here. A pair of members is compared in the methods that have both. The methods disagree on it if two put it in opposite orders, each by more than any stated margin, and it's otherwise too close to tell if one is within that margin. Signs are counted likewise. A percentage is null where the mean size is within the margin. Agreement between methods doesn't show that they're right.", "quantities": [{"quantity": "the shallow state's energy over that on the face, in eV", "methods_and_checks": ["Plane-wave PAW DFT in VASP 6.6.1, with its usual datasets at 450 eV. rev-vdW-DF2 made the structures, from the proposals of the learned potential PET-MAD. RPBE, BEEF-vdW and r²SCAN+rVV10 are single points on those, with all lengths scaled to each one's own lattice. The face is an ideal one, in a small cell with no other defect, and energies are electronic unless they say otherwise. The shallow zone is the first 2 to 3 Å under the face, and the deep one the next as many. The values are for one atom going under, while any others stay on the face. Our check against measurements, mostly quoted ones, had only lone atoms in pure metals, with no halogen and only two on a lattice site. It added the interstitials' zero-point energies. For the deepest H's energy against the enthalpy of solution in the bulk, in 14 cases (H), rev-vdW-DF2 was off by a mean 0.11 eV (24% of their mean size), and by 21% in the changes between them, which met our mark. The first figure is 42% in RPBE, 52% in BEEF-vdW and 23% in r²SCAN+rVV10. For the face's state against the deepest, beside the enthalpy of segregation, in 15 cases (C, S, Si and H), rev-vdW-DF2 was off by a mean 0.29 eV (23% of their mean size), and by 56% in the changes between them, which missed our mark. The first figure is 25% in RPBE, 25% in BEEF-vdW and 30% in r²SCAN+rVV10. Those on a lattice site were off by 0.70 eV (50%) and 0.75 eV (79%), against measurements that we had marked beforehand as weak. For the barriers against measured ones, most of which are of diffusion in the bulk and were set beside the inner hop's, in 15 cases (C, H, N and O), rev-vdW-DF2 was off by a mean 0.24 eV (18% of their mean size), and by 34% in the changes between them, which missed our mark. The first figure is 17% in RPBE, 19% in BEEF-vdW and 19% in r²SCAN+rVV10."], "members": [{"member": "1.0 on each nm²", "note": "The shallow state isn't the lowest that was found. A structure with one of the film's atoms moved by over 1.5 Å lies 0.33 eV lower, in rev-vdW-DF2 on the structures' mesh, and such structures weren't sought for themselves. The deep state has one of the film's atoms 1.2 Å off its site, so its energy includes that rearrangement. The deep state isn't the lowest that was found. A structure with one of the film's atoms moved by over 1.5 Å lies 0.33 eV lower, in rev-vdW-DF2 on the structures' mesh, and such structures weren't sought for themselves. The top before the shallow state may be too high, as another route couldn't be settled in DFT. The search hadn't ended after 81 DFT calculations. The top before the deep state isn't on PET-MAD's lowest route, which gave none in DFT, so it may be too high. The search hadn't ended after 82 DFT calculations.", "rev-vdW-DF2": 5.72, "RPBE": 5.82, "BEEF-vdW": 5.67, "r²SCAN+rVV10": 5.73}, {"member": "4.9 on each nm²", "note": "The top before the deep state may be too high, as another route couldn't be settled in DFT. The search hadn't ended after 67 DFT calculations.", "rev-vdW-DF2": 5.15, "RPBE": 5.18, "BEEF-vdW": 5.08, "r²SCAN+rVV10": 5.18}, {"member": "9.9 on each nm²", "note": "The shallow state isn't the lowest that was found. A structure with a further guest on another site lies 0.35 eV lower, in rev-vdW-DF2 on the structures' mesh, and such structures weren't sought for themselves. The top before the shallow state may be too high, as another route couldn't be settled in DFT. The search hadn't ended after 78 DFT calculations.", "rev-vdW-DF2": 5.12, "RPBE": 5.17, "BEEF-vdW": 5.06, "r²SCAN+rVV10": 5.05}], "agreement": {"margin": 0.05, "all methods": {"on_each_member's_sign": {"agree": 3, "disagree": 0}, "on_each_pair's_order": {"agree": 2, "disagree": 0, "too_close_to_tell": 1}}, "RPBE against rev-vdW-DF2": {"on_each_member's_sign": {"agree": 3, "disagree": 0}, "on_each_pair's_order": {"agree": 2, "disagree": 0, "too_close_to_tell": 1}, "mean_difference": 0.06, "mean_absolute_difference_as_percent_of_the_mean_size": 1.1, "mean_absolute_difference_in_changes_between_members_as_percent_of_their_mean_size": 11.7}, "BEEF-vdW against rev-vdW-DF2": {"on_each_member's_sign": {"agree": 3, "disagree": 0}, "on_each_pair's_order": {"agree": 2, "disagree": 0, "too_close_to_tell": 1}, "mean_difference": -0.06, "mean_absolute_difference_as_percent_of_the_mean_size": 1.1, "mean_absolute_difference_in_changes_between_members_as_percent_of_their_mean_size": 3.3}, "r²SCAN+rVV10 against rev-vdW-DF2": {"on_each_member's_sign": {"agree": 3, "disagree": 0}, "on_each_pair's_order": {"agree": 2, "disagree": 0, "too_close_to_tell": 1}, "mean_difference": -0.01, "mean_absolute_difference_as_percent_of_the_mean_size": 0.7, "mean_absolute_difference_in_changes_between_members_as_percent_of_their_mean_size": 16.7}}}, {"quantity": "the deep state's energy over that on the face, in eV", "methods_and_checks": ["Plane-wave PAW DFT in VASP 6.6.1, with its usual datasets at 450 eV. rev-vdW-DF2 made the structures, from the proposals of the learned potential PET-MAD. RPBE, BEEF-vdW and r²SCAN+rVV10 are single points on those, with all lengths scaled to each one's own lattice. The face is an ideal one, in a small cell with no other defect, and energies are electronic unless they say otherwise. The shallow zone is the first 2 to 3 Å under the face, and the deep one the next as many. The values are for one atom going under, while any others stay on the face. Our check against measurements, mostly quoted ones, had only lone atoms in pure metals, with no halogen and only two on a lattice site. It added the interstitials' zero-point energies. For the deepest H's energy against the enthalpy of solution in the bulk, in 14 cases (H), rev-vdW-DF2 was off by a mean 0.11 eV (24% of their mean size), and by 21% in the changes between them, which met our mark. The first figure is 42% in RPBE, 52% in BEEF-vdW and 23% in r²SCAN+rVV10. For the face's state against the deepest, beside the enthalpy of segregation, in 15 cases (C, S, Si and H), rev-vdW-DF2 was off by a mean 0.29 eV (23% of their mean size), and by 56% in the changes between them, which missed our mark. The first figure is 25% in RPBE, 25% in BEEF-vdW and 30% in r²SCAN+rVV10. Those on a lattice site were off by 0.70 eV (50%) and 0.75 eV (79%), against measurements that we had marked beforehand as weak. For the barriers against measured ones, most of which are of diffusion in the bulk and were set beside the inner hop's, in 15 cases (C, H, N and O), rev-vdW-DF2 was off by a mean 0.24 eV (18% of their mean size), and by 34% in the changes between them, which missed our mark. The first figure is 17% in RPBE, 19% in BEEF-vdW and 19% in r²SCAN+rVV10."], "members": [{"member": "1.0 on each nm²", "note": "The shallow state isn't the lowest that was found. A structure with one of the film's atoms moved by over 1.5 Å lies 0.33 eV lower, in rev-vdW-DF2 on the structures' mesh, and such structures weren't sought for themselves. The deep state has one of the film's atoms 1.2 Å off its site, so its energy includes that rearrangement. The deep state isn't the lowest that was found. A structure with one of the film's atoms moved by over 1.5 Å lies 0.33 eV lower, in rev-vdW-DF2 on the structures' mesh, and such structures weren't sought for themselves. The top before the shallow state may be too high, as another route couldn't be settled in DFT. The search hadn't ended after 81 DFT calculations. The top before the deep state isn't on PET-MAD's lowest route, which gave none in DFT, so it may be too high. The search hadn't ended after 82 DFT calculations.", "rev-vdW-DF2": 6.32, "RPBE": 6.38, "BEEF-vdW": 6.26, "r²SCAN+rVV10": 6.36}, {"member": "4.9 on each nm²", "note": "The top before the deep state may be too high, as another route couldn't be settled in DFT. The search hadn't ended after 67 DFT calculations.", "rev-vdW-DF2": 5.63, "RPBE": 5.57, "BEEF-vdW": 5.48, "r²SCAN+rVV10": 5.63}, {"member": "9.9 on each nm²", "note": "The shallow state isn't the lowest that was found. A structure with a further guest on another site lies 0.35 eV lower, in rev-vdW-DF2 on the structures' mesh, and such structures weren't sought for themselves. The top before the shallow state may be too high, as another route couldn't be settled in DFT. The search hadn't ended after 78 DFT calculations.", "rev-vdW-DF2": 5.59, "RPBE": 5.58, "BEEF-vdW": 5.45, "r²SCAN+rVV10": 5.53}], "agreement": {"margin": 0.05, "all methods": {"on_each_member's_sign": {"agree": 3, "disagree": 0}, "on_each_pair's_order": {"agree": 2, "disagree": 0, "too_close_to_tell": 1}}, "RPBE against rev-vdW-DF2": {"on_each_member's_sign": {"agree": 3, "disagree": 0}, "on_each_pair's_order": {"agree": 2, "disagree": 0, "too_close_to_tell": 1}, "mean_difference": -0.00333, "mean_absolute_difference_as_percent_of_the_mean_size": 0.7, "mean_absolute_difference_in_changes_between_members_as_percent_of_their_mean_size": 16.4}, "BEEF-vdW against rev-vdW-DF2": {"on_each_member's_sign": {"agree": 3, "disagree": 0}, "on_each_pair's_order": {"agree": 2, "disagree": 0, "too_close_to_tell": 1}, "mean_difference": -0.117, "mean_absolute_difference_as_percent_of_the_mean_size": 2.0, "mean_absolute_difference_in_changes_between_members_as_percent_of_their_mean_size": 12.3}, "r²SCAN+rVV10 against rev-vdW-DF2": {"on_each_member's_sign": {"agree": 3, "disagree": 0}, "on_each_pair's_order": {"agree": 2, "disagree": 0, "too_close_to_tell": 1}, "mean_difference": -0.00667, "mean_absolute_difference_as_percent_of_the_mean_size": 0.6, "mean_absolute_difference_in_changes_between_members_as_percent_of_their_mean_size": 13.7}}}, {"quantity": "the barrier from the face to the shallow state, in eV", "methods_and_checks": ["Plane-wave PAW DFT in VASP 6.6.1, with its usual datasets at 450 eV. rev-vdW-DF2 made the structures, from the proposals of the learned potential PET-MAD. RPBE, BEEF-vdW and r²SCAN+rVV10 are single points on those, with all lengths scaled to each one's own lattice. The face is an ideal one, in a small cell with no other defect, and energies are electronic unless they say otherwise. The shallow zone is the first 2 to 3 Å under the face, and the deep one the next as many. The values are for one atom going under, while any others stay on the face. Our check against measurements, mostly quoted ones, had only lone atoms in pure metals, with no halogen and only two on a lattice site. It added the interstitials' zero-point energies. For the deepest H's energy against the enthalpy of solution in the bulk, in 14 cases (H), rev-vdW-DF2 was off by a mean 0.11 eV (24% of their mean size), and by 21% in the changes between them, which met our mark. The first figure is 42% in RPBE, 52% in BEEF-vdW and 23% in r²SCAN+rVV10. For the face's state against the deepest, beside the enthalpy of segregation, in 15 cases (C, S, Si and H), rev-vdW-DF2 was off by a mean 0.29 eV (23% of their mean size), and by 56% in the changes between them, which missed our mark. The first figure is 25% in RPBE, 25% in BEEF-vdW and 30% in r²SCAN+rVV10. Those on a lattice site were off by 0.70 eV (50%) and 0.75 eV (79%), against measurements that we had marked beforehand as weak. For the barriers against measured ones, most of which are of diffusion in the bulk and were set beside the inner hop's, in 15 cases (C, H, N and O), rev-vdW-DF2 was off by a mean 0.24 eV (18% of their mean size), and by 34% in the changes between them, which missed our mark. The first figure is 17% in RPBE, 19% in BEEF-vdW and 19% in r²SCAN+rVV10."], "members": [{"member": "1.0 on each nm²", "note": "The shallow state isn't the lowest that was found. A structure with one of the film's atoms moved by over 1.5 Å lies 0.33 eV lower, in rev-vdW-DF2 on the structures' mesh, and such structures weren't sought for themselves. The deep state has one of the film's atoms 1.2 Å off its site, so its energy includes that rearrangement. The deep state isn't the lowest that was found. A structure with one of the film's atoms moved by over 1.5 Å lies 0.33 eV lower, in rev-vdW-DF2 on the structures' mesh, and such structures weren't sought for themselves. The top before the shallow state may be too high, as another route couldn't be settled in DFT. The search hadn't ended after 81 DFT calculations. The top before the deep state isn't on PET-MAD's lowest route, which gave none in DFT, so it may be too high. The search hadn't ended after 82 DFT calculations.", "rev-vdW-DF2": 5.89, "RPBE": 5.96, "BEEF-vdW": 5.78, "r²SCAN+rVV10": 5.99}, {"member": "4.9 on each nm²", "note": "The top before the deep state may be too high, as another route couldn't be settled in DFT. The search hadn't ended after 67 DFT calculations.", "rev-vdW-DF2": 5.36, "RPBE": 5.33, "BEEF-vdW": 5.19, "r²SCAN+rVV10": 5.47}, {"member": "9.9 on each nm²", "note": "The shallow state isn't the lowest that was found. A structure with a further guest on another site lies 0.35 eV lower, in rev-vdW-DF2 on the structures' mesh, and such structures weren't sought for themselves. The top before the shallow state may be too high, as another route couldn't be settled in DFT. The search hadn't ended after 78 DFT calculations.", "rev-vdW-DF2": 5.84, "RPBE": 5.75, "BEEF-vdW": 5.64, "r²SCAN+rVV10": 5.82}], "agreement": {"margin": 0.05, "all methods": {"on_each_member's_sign": {"agree": 3, "disagree": 0}, "on_each_pair's_order": {"agree": 2, "disagree": 0, "too_close_to_tell": 1}}, "RPBE against rev-vdW-DF2": {"on_each_member's_sign": {"agree": 3, "disagree": 0}, "on_each_pair's_order": {"agree": 2, "disagree": 0, "too_close_to_tell": 1}, "mean_difference": -0.0167, "mean_absolute_difference_as_percent_of_the_mean_size": 1.1, "mean_absolute_difference_in_changes_between_members_as_percent_of_their_mean_size": 30.2}, "BEEF-vdW against rev-vdW-DF2": {"on_each_member's_sign": {"agree": 3, "disagree": 0}, "on_each_pair's_order": {"agree": 2, "disagree": 0, "too_close_to_tell": 1}, "mean_difference": -0.16, "mean_absolute_difference_as_percent_of_the_mean_size": 2.8, "mean_absolute_difference_in_changes_between_members_as_percent_of_their_mean_size": 17.0}, "r²SCAN+rVV10 against rev-vdW-DF2": {"on_each_member's_sign": {"agree": 3, "disagree": 0}, "on_each_pair's_order": {"agree": 2, "disagree": 0, "too_close_to_tell": 1}, "mean_difference": 0.0633, "mean_absolute_difference_as_percent_of_the_mean_size": 1.3, "mean_absolute_difference_in_changes_between_members_as_percent_of_their_mean_size": 24.5}}}]}